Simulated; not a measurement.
{"formula": "PbMnInBr5", "space_group": "C2/c", "property": "magnetocrystalline anisotropy and orbital moments", "method": {"name": "r²SCAN with spin–orbit coupling, in the projected form, by second variation", "program": "dft", "known_error": "On insulators with first-row d³ or high-spin d⁵ ions in our tests, it missed the measured anisotropy by up to 0.35 meV per magnetic atom. On eight of those in the DFT code, second variation missed by up to 0.13 meV, which was half of that crystal's measured value, and gave the wrong sign for one with a tiny anisotropy. r²SCAN has no unique form for spins that can tilt. On 60 random magnets with small cells, in the DFT code but with older PAW data and coarser k-meshes, the spin–orbit part in its multicollinear form, which we trust less, differed from the projected form's by a median of 21%, and had the other sign for 6. In the projected form, second variation came within 10% of self-consistent runs for 56 of the 58 of those that had both."}, "notes": ["These values belong to the calculated collinear order, which may well not be the real one, and another order would have others.", "Spin–orbit coupling is added to the collinear state by second variation. In r²SCAN the spin moments within atomic spheres are Mn ±4.37 μB. This calculation leaves out the U, so its moments and gap differ from the ground state's. Without spin–orbit coupling, and on a rough k-mesh, the gap is about 3.2 eV.", "With so heavy an element, second variation can be a third off a self-consistent result.", "The anisotropy is for 0 K, and includes the dipolar energy. We haven't tested the orbital moments against measurements.", "The remaining notes are on the crystal's structure and ground state.", "In our tests on five chlorides and bromides, the gap in r²SCAN with a U was up to 1.5 eV too narrow.", "With spin–orbit coupling a gap in r²SCAN+U+rVV10 is usually too narrow, so it needn't be nearer the real one than the gap without.", "r²SCAN+U+rVV10 can choose the wrong magnetic order, or give one to a crystal that really has none."], "caution": "Some of these results are doubtful; see the notes after them.", "structure": {"cell": {"a": 9.375, "b": 12.77, "c": 10.219, "beta": 112.75}, "sites": [["Pb", "4a", 0, 0, 0], ["Mn", "4e", 0, 0.3199, 0.25], ["In", "4e", 0, 0.6464, 0.25], ["Br", "4e", 0, 0.888, 0.25], ["Br", "8f", 0.1377, 0.2094, 0.1321], ["Br", "8f", 0.1733, 0.4286, 0.4574]], "relaxed_in": "r²SCAN+U+rVV10 (U = 1.7 eV on Mn)", "starting_structure": "a calculated one from the Alexandria database"}, "values": {"anisotropy_constant_MJ_per_m3": 0.028, "anisotropy_energy_meV_per_magnetic_atom": 0.049, "easy_axis": "[1 0 0.12]", "hard_axis": "[0.29 0 1]", "direction_is_clear_of_the_known_error": false, "orbital_moments_μB": {"spins along [1 0 0.12]": {"Mn": 0.015}, "spins along b": {"Mn": 0.014}}}, "ground_state": {"method": "r²SCAN+U+rVV10", "program": "dft", "energy_above_hull_meV_per_atom": 87, "magnetic_order": "antiferromagnetic"}, "notes_on_the_results": {"notes": ["In the calculated order, spins are opposed in all of the Mn–Mn pairs at 5.72 Å and in all at 6.87 Å. The real crystal's pattern can be another.", "The easiest direction comes out as [1 0 0.12]. Spins along b cost 0.049 meV per magnetic atom more, and along [0.29 0 1], the hardest, 0.138. The barrier between the first two is K = 0.0278 MJ/m³, to within about 0.0211 from the k-points and their smearing. K is too near its error, so which direction is easier isn't settled.", "In meV per magnetic atom, the energy along b less that along [1 0 0.12] is made of +0.052 from spin–orbit coupling in second variation and −0.003 from the dipolar fields between the atoms (without a sample's shape). Half the change in each element's spin–orbit energy is Pb −0.005, Mn +0.056, In +0.001, Br −0.003. That splits what two elements cause together equally between them, and would add up to the first part if second order were exact.", "Orbital moments are means over a site's atoms, projected on orthogonalised (Löwdin) atomic orbitals, in second variation, and positive where parallel to the atom's spin.", "The dipolar part is summed over the spin density of the run without spin–orbit coupling. It leaves out each atom's field on itself, taking an atom to be all the points that lie nearest to it. With touching spheres as the atoms, it would be −0.002 meV per magnetic atom, in place of −0.003.", "In its projected form, r²SCAN sees the spin density only along the direction that is being tested, so a tilt of the spins away from that direction has no exchange field.", "The finest k-mesh has 216 points, with a smearing of 0.05 eV. The directions are compared by their free energies at that smearing. The PAW data and the cutoff, of 528 eV, are the defaults of the DFT code."]}, "run_times": {"this_property": ["r²SCAN single point (16 atoms, 3×3×3 k-mesh, spin-polarised): 39 s on 4 vCPUs (Intel Xeon).", "NumPy and SciPy, dipolar sum over the spin density: 26 s on 4 vCPUs (Intel Xeon).", "r²SCAN single point with force-theorem magnetic anisotropy, continued from the converged state (16 atoms, 3×3×3 k-mesh, 6×6×6 k-mesh for the non-self-consistent bands, spin-polarised): 4.6 min on 4 vCPUs (Intel Xeon).", "Together these used 23 vCPU-minutes."]}}